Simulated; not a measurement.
{"formula": "KAg3Cl4", "space_group": "I-42m", "property": "Bader charges", "method": {"name": "r²SCAN+rVV10, with Bader's analysis of the density", "program": "our DFT code", "known_error": "In our tests on over 100 crystals, our DFT code's and VASP's mean charges of an element differed by 0.01 e in the median, and by about 0.3 e at most, in perchlorates, where our DFT code's match a calculation with all the electrons."}, "notes": ["A Bader charge is not an oxidation state: in a salt it's usually smaller, and in an alloy it also counts how the atoms share the space.", "Our own script averages the atoms' charges, and gives any maximum of the density on a bond between two like atoms of a non-metal or metalloid to those atoms.", "The remaining notes are on the crystal's structure and ground state.", "r²SCAN+rVV10 puts Cu's and Ag's filled d levels too high, so such a compound's gap is typically 1 to 2 eV too narrow, and can close."], "values": {"mean_charges_e": {"K": 0.85, "Ag": 0.57, "Cl": -0.64}, "mean_basin_volumes_Å3": {"K": 19.4, "Ag": 21.5, "Cl": 26.3}}, "structure": {"cell": {"a": 7.159, "c": 7.39}, "sites": [["K", "2a", 0, 0, 0], ["Ag", "2b", 0, 0, 0.5], ["Ag", "4d", 0, 0.5, 0.25], ["Cl", "8i", 0.22, 0.22, 0.3252]], "relaxed_in": "r²SCAN+rVV10", "starting_structure": "a calculated one from the Alexandria database"}, "ground_state": {"method": "r²SCAN+rVV10", "program": "our DFT code", "energy_above_hull_meV_per_atom": 43, "magnetic_order": "none"}, "run_times": {"this_property": ["Our DFT code, r²SCAN+rVV10 single point with Bader charges (8 atoms, 192 k-points): 26 s on 4 vCPUs (Intel Xeon)."]}}